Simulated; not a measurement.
{"formula": "AmMoN3", "space_group": "C2/c", "property": "band gap", "method": {"name": "HSE06, without phonons or spin–orbit coupling", "program": "our DFT code", "known_error": "We have no test on such magnets, and in our tests on four magnetic dioxides of actinides HSE06 missed the measured gap by 0.3 eV on average."}, "notes": ["The least direct gap is taken within one spin.", "With americium this gap may depend on the code: in our one test, of its diiodide, VASP's was 0.4 eV narrower than our DFT code's.", "HSE06 with spin–orbit coupling isn't set up here for magnets.", "Spin–orbit coupling, which is left out, splits a partly filled f shell, and may change this gap markedly.", "Coordinates of k are in the reciprocal axes of the conventional cell.", "The remaining notes are on the crystal's structure and ground state.", "Rough estimates, from structures that learned potentials relaxed, put some other structures of this formula higher, and DFT didn't calculate them.", "Nearly all the compounds of Am from which the hull is built are copies of like elements' compounds, so a missing competing phase is likelier than usual.", "A partly filled 5f shell has several states in r²SCAN, and a calculation can end in one that is up to 0.1 eV per atom above the lowest, with another gap and another ranking of the magnetic orders. In our tests, r²SCAN's volumes for metals with moments on americium ran from 4 to 15% too large. In our tests against measurement, r²SCAN bound trivalent americium too weakly, by about 0.8 eV for each Am atom, and tetravalent by 0.4. So it can make americium divalent where it really isn't.", "The ground state's moments on americium are the spins alone, without the orbital moments that spin–orbit coupling brings. In trivalent americium, the usual kind, the orbital moment cancels the spin, so americium may really have no moment.", "DFT can miss strong correlation in the 5f bands of americium, so the real states at the Fermi level may be quite different.", "r²SCAN can give a metal moments that are too large, or that the real one lacks, and can choose the wrong order."], "caution": "The crystal's structure or ground state is in some doubt; see the notes after the results.", "structure": {"cell": {"a": 10.618, "b": 9.721, "c": 6.249, "beta": 109.35}, "sites": [["Am", "4e", 0, 0.0897, 0.25], ["Am", "4e", 0, 0.6971, 0.25], ["Mo", "8f", 0.206, 0.4106, 0.2498], ["N", "8f", 0.1104, 0.1058, 0.6471], ["N", "8f", 0.1311, 0.2499, 0.1433], ["N", "8f", 0.1447, 0.4786, 0.4881]], "relaxed_in": "r²SCAN", "starting_structure": "a guess, made by putting other elements into another crystal's structure, with its cell estimated from like compounds, by learned potentials and a fit to DFT's volumes"}, "values": {"band_gap_eV": 1.36, "gap_type": "indirect", "valence_top_at": "zone-boundary point k = (0.5, 0.5, 0)", "conduction_bottom_at": "zone-boundary point k = (1, 0, −0.5)", "least_direct_gap_eV": 1.6, "least_direct_gap_at": "zone-boundary point k = (0.5, 0.5, 0)", "band_gap_with_spin_orbit_eV": null}, "ground_state": {"method": "r²SCAN", "program": "our DFT code", "energy_above_hull_meV_per_atom": 0, "band_gap_eV": 0.0, "band_gap_with_spin_orbit_eV": 0.0, "magnetic_order": "ferromagnetic"}, "notes_on_the_results": {"notes": ["Both edges belong to the majority spin.", "The structure was relaxed as a metal's, since r²SCAN leaves it no gap.", "The remaining notes are on the crystal's structure and ground state.", "Spin–orbit coupling takes the ground state's density of states at the Fermi level from 0.39 to 0.61 per eV per atom. So large a change may come from a sharp peak, and is then unreliable."]}, "run_times": {"this_property": ["Our DFT code, HSE06 single point with band energies (20 atoms, 60 k-points, bands at 15 k-points, spin-polarised): 35 min on 16 vCPUs (Intel Xeon).", "Our DFT code, HSE06 single point with band energies (20 atoms, 60 k-points, bands at 15 k-points, spin-polarised): 27 min on 32 vCPUs (Intel Xeon).", "Our DFT code, PBEsol+U single point, 2 runs (20 atoms, 12 k-points, spin-polarised): 28 s to 1.8 min each on 4 vCPUs (Intel Xeon).", "Our DFT code, PBEsol+U single point (20 atoms, 12 k-points, spin-polarised): 78 s on 16 vCPUs (Intel Xeon).", "Our DFT code, PBEsol+U search for the lowest filling of the orbitals (20 atoms, 12 k-points, spin-polarised, light settings): 14 min on 4 vCPUs (Intel Xeon).", "Together these used 25 vCPU-hours."]}}